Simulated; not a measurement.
{"material": "amorphous SiO₂/largely crystalline HfO₂ with an oxide layer of 75% Ge and 25% Sr", "family": "dipole layers between amorphous silica and largely crystalline hafnia", "design": {"dopant": "Ge", "codopant": "Sr", "share": 25}, "added_cations_1e14_per_cm2": {"Ge": 5.44, "Sr": 1.81}, "method": "Learned potentials made this structure. NEP89 quenched the two films, and PET-MAD relaxed them, and then, with every mass set to 25 u, melted the middle of the stack at 5000 K, held it at 3200 K for 4.5 ps, cooled it to 1400 K in 9 ps and then to 100 K, and relaxed it. r²SCAN at 500 eV (PAW, Γ point, dipole correction) then relaxed it for up to 12 steps, towards 0.12 eV/Å. Atoms tagged 0 stayed where the potentials put them, and those tagged 2 moved as one body. The undoped stacks' and crystalline oxides' values were calculated beforehand in the DFT code, with the same PAW files. A threshold shift is the vacuum step of a blank, which is the same stack with a layer of HfO₂, less this stack's.", "check_against_measurements": "This method missed its check: for six elements, differences between mean shifts were 0.32 V off, where 0.25 was allowed and predicting no change gives 0.44. That supports a large change's direction, and not its size. The other quantities are unchecked. No measured shift was compared for Ge. Measured with Sr alone, in other stacks: the most negative of five caps of unknown dose (Kirsch et al., Applied Physics Letters, 2008), whose shifts were 0.25 to 0.6 V in size (Sivasubramani et al., VLSI Symposium 2007).", "limits": "There is no silicon channel, gate metal or fixed charge, and the layer was put at the interface by hand. The potentials have no explicit long-range electrostatics. PET-MAD's energies favour large dipoles more than r²SCAN's do, so it probably exaggerates differences between layers. The slab's free faces can set its gap. The melt's height is fixed by an assumed volume for each oxide, which the added thickness mostly repeats.", "note": "This is one small glass. Its step scatters from glass to glass by 0.6 to 1.2 V, depending on the layer, so only the mean of many is a prediction. A state's shares are as the DFT code divides it among the atoms, and another division would give other shares.", "zero_of_the_shifts": "The blank only adds HfO₂ to HfO₂, which should shift nothing, yet its vacuum step lies 0.26 ± 0.05 V from that of the stack with no layer, for an unknown cause. So the zero of these shifts is unsure by about that much, and those from the blank were mostly more negative than the measured ones.", "threshold_shift_of_all_cells_V": {"mean": -0.5, "standard_error": 0.07, "cells": 128, "mean_from_the_stack_with_no_layer": -0.235}, "r2SCAN": {"vacuum_step_hafnia_less_silica_eV": 0.344, "slab_gap_eV": 3.752, "highest_filled_state_shares": {"O": 0.95, "Si": 0.0, "Hf": 0.05, "Ge": 0.0, "Sr": 0.0}, "lowest_empty_state_shares": {"O": 0.62, "Si": 0.09, "Hf": 0.05, "Ge": 0.21, "Sr": 0.03}, "threshold_shift_V": -0.798, "largest_force_left_eV_per_angstrom": 0.099, "dopants": {"Ge": {"effective_coordination_number": 3.97, "oxygen_bond_angstrom": 1.763, "share_of_its_oxygens_on_Si": 0.33, "share_of_its_oxygens_on_Hf": 0.62}, "Sr": {"effective_coordination_number": 5.17, "oxygen_bond_angstrom": 2.572, "share_of_its_oxygens_on_Si": 0.36, "share_of_its_oxygens_on_Hf": 0.73}}, "Si_O_Si_bridges": 43, "oxygens_on_one_Si": 10, "O_O_bonds": 0}, "structure_from_the_learned_potentials": {"cell_angstrom": [10.5, 10.5, 29.0], "elements": "O O Si Si Si O O O Si O O Si O O Si O Si O Si Si O O O O O Si O Si O O O O Si O Si Si O O Si O O O O Si O O O O O O Si O O Si O O O O O O Si O Si O Si Si O O O Si Si O O O O O O O Hf O O Hf O Hf O Hf Hf O Hf O Hf Hf O O Hf O O O Hf O O O O O O Hf O O Hf O O Hf O O Hf O Hf O Hf O Hf Hf Hf O Hf O Hf O O O Hf O O O O O O O O O Hf O O Hf Ge Ge O O O O Ge Sr Ge O O O Ge O O O Ge O O O O Sr", "tags": "1110001110011001101110100001111000000010001001111010111100111110101110002211112111212211122112112221222112211121111121111221221112121211221111121111111111111111111111", "positions_angstrom": [[4.838, 10.118, 10.842], [9.58, 0.321, 10.788], [2.837, 6.685, 10.766], [5.177, 0.056, 6.775], [10.236, 8.836, 7.161], [8.065, 0.122, 8.474], [2.664, 3.284, 12.376], [2.24, 0.081, 10.361], [6.374, 2.893, 11.146], [1.141, 4.42, 7.554], [4.697, 5.555, 5.594], [1.229, 2.967, 11.657], [8.51, 0.644, 13.182], [2.021, 5.082, 5.19], [1.091, 3.98, 5.988], [2.958, 8.256, 10.969], [5.749, 6.183, 13.056], [6.965, 6.523, 6.738], [8.971, 9.843, 9.63], [4.665, 4.807, 9.312], [1.642, 6.312, 9.683], [5.476, 10.496, 8.338], [7.87, 6.643, 9.158], [4.266, 1.364, 6.376], [8.49, 2.088, 6.745], [3.159, 6.142, 5.72], [2.283, 10.496, 5.404], [5.276, 0.735, 9.743], [0.176, 4.193, 11.589], [1.479, 2.502, 10.128], [4.255, 6.196, 10.113], [9.384, 10.019, 6.365], [2.674, 8.983, 5.918], [4.204, 9.258, 6.496], [2.622, 1.268, 6.388], [8.585, 3.684, 6.402], [8.774, 4.814, 7.582], [2.877, 6.382, 7.307], [2.465, 1.408, 9.471], [6.706, 0.15, 6.169], [2.934, 7.616, 5.036], [1.292, 8.655, 6.75], [0.198, 9.783, 13.077], [8.154, 0.487, 6.896], [1.854, 2.555, 5.81], [8.175, 8.706, 10.567], [3.17, 4.331, 8.916], [6.768, 10.409, 15.244], [5.632, 4.054, 10.331], [9.471, 7.399, 6.968], [4.219, 3.314, 13.016], [7.084, 4.106, 5.811], [6.422, 6.919, 11.66], [9.921, 0.545, 12.363], [6.582, 1.572, 10.212], [4.473, 7.101, 13.624], [10.009, 3.853, 5.555], [5.543, 4.683, 7.958], [3.084, 10.192, 12.802], [8.886, 6.242, 11.572], [7.779, 7.103, 10.714], [4.954, 4.777, 12.845], [3.312, 9.775, 11.255], [2.164, 1.002, 7.948], [2.874, 6.697, 13.756], [2.068, 5.464, 8.371], [0.448, 1.807, 12.539], [4.038, 1.791, 9.596], [5.274, 2.359, 12.224], [8.352, 6.4, 7.6], [6.032, 5.204, 6.484], [10.206, 9.215, 8.742], [9.413, 3.32, 22.319], [1.908, 10.18, 21.7], [10.029, 1.709, 20.49], [9.168, 1.493, 15.795], [7.694, 7.004, 18.707], [2.597, 5.186, 20.074], [3.35, 8.58, 22.149], [10.134, 6.848, 18.093], [5.175, 4.96, 16.279], [8.958, 8.732, 18.722], [9.992, 8.664, 23.964], [5.936, 3.76, 20.95], [1.938, 1.585, 23.625], [3.119, 1.544, 21.962], [3.517, 1.856, 18.602], [5.112, 5.74, 21.07], [5.476, 2.881, 16.13], [4.167, 3.362, 22.115], [8.725, 1.401, 22.114], [0.713, 0.085, 20.006], [9.605, 7.069, 15.081], [6.849, 4.736, 22.86], [5.94, 10.389, 20.993], [2.074, 1.715, 20.211], [9.804, 7.014, 22.078], [7.251, 7.727, 23.89], [5.975, 6.6, 22.939], [0.216, 8.605, 19.842], [9.918, 10.155, 21.824], [1.543, 3.536, 21.826], [2.019, 8.632, 23.779], [6.918, 1.926, 21.183], [1.922, 0.253, 15.286], [0.664, 6.906, 23.539], [1.762, 6.796, 21.84], [2.188, 0.272, 18.204], [6.089, 7.375, 19.923], [4.745, 3.578, 19.315], [1.931, 5.011, 23.848], [3.614, 4.898, 18.224], [9.578, 3.28, 18.443], [1.998, 8.031, 14.231], [8.65, 1.56, 17.699], [3.872, 9.035, 16.598], [8.758, 5.224, 22.08], [10.354, 4.887, 16.242], [0.672, 3.371, 19.916], [3.636, 3.24, 17.0], [1.432, 6.935, 19.713], [3.062, 5.156, 22.14], [0.55, 3.368, 23.52], [2.21, 6.344, 17.805], [8.421, 8.523, 22.485], [9.934, 1.403, 23.807], [0.896, 6.744, 16.264], [10.287, 5.236, 20.183], [7.849, 9.06, 20.352], [7.418, 10.317, 22.483], [5.748, 9.736, 17.089], [9.954, 5.194, 23.86], [9.95, 0.092, 18.447], [5.435, 8.372, 21.702], [7.688, 4.591, 20.188], [1.872, 3.379, 18.371], [3.98, 6.747, 23.2], [4.346, 0.004, 22.387], [2.983, 8.133, 20.208], [7.453, 6.859, 21.491], [8.902, 5.229, 18.589], [4.543, 1.132, 20.19], [6.444, 7.894, 16.282], [0.726, 10.253, 23.413], [8.949, 5.44, 15.237], [9.064, 4.59, 12.144], [2.286, 5.727, 14.928], [9.189, 4.362, 13.874], [5.561, 9.222, 19.144], [6.997, 2.567, 17.425], [7.783, 1.251, 14.712], [1.66, 3.162, 15.513], [1.783, 9.737, 13.86], [2.452, 6.156, 12.259], [0.962, 8.679, 16.758], [7.676, 10.147, 17.784], [6.204, 6.266, 16.799], [7.811, 5.362, 16.657], [4.822, 1.064, 17.174], [5.213, 6.33, 18.341], [2.32, 9.753, 16.777], [7.823, 3.459, 11.623], [6.799, 2.65, 14.598], [4.023, 2.858, 14.523], [6.981, 6.17, 14.086], [7.844, 8.474, 14.203]]}, "structure_after_r2SCAN": {"cell_angstrom": [10.5, 10.5, 29.0], "elements": "O O Si Si Si O O O Si O O Si O O Si O Si O Si Si O O O O O Si O Si O O O O Si O Si Si O O Si O O O O Si O O O O O O Si O O Si O O O O O O Si O Si O Si Si O O O Si Si O O O O O O O Hf O O Hf O Hf O Hf Hf O Hf O Hf Hf O O Hf O O O Hf O O O O O O Hf O O Hf O O Hf O O Hf O Hf O Hf O Hf Hf Hf O Hf O Hf O O O Hf O O O O O O O O O Hf O O Hf Ge Ge O O O O Ge Sr Ge O O O Ge O O O Ge O O O O Sr", "tags": "1110001110011001101110100001111000000010001001111010111100111110101110002211112111212211122112112221222112211121111121111221221112121211221111121111111111111111111111", "positions_angstrom": [[4.946, 10.297, 10.829], [9.69, 0.442, 10.682], [2.88, 6.852, 10.646], [5.177, 0.056, 6.775], [10.236, 8.836, 7.161], [8.065, 0.122, 8.474], [2.805, 3.468, 12.164], [2.331, 0.3, 10.44], [6.494, 3.04, 11.046], [1.141, 4.42, 7.554], [4.697, 5.555, 5.594], [1.341, 3.149, 11.517], [8.654, 0.891, 13.024], [2.021, 5.082, 5.19], [1.091, 3.98, 5.988], [3.037, 8.432, 10.714], [5.835, 6.344, 12.988], [6.965, 6.523, 6.738], [9.019, 9.914, 9.621], [4.689, 4.899, 9.307], [1.656, 6.392, 9.627], [5.476, 10.496, 8.338], [7.886, 6.739, 9.123], [4.266, 1.364, 6.376], [8.49, 2.088, 6.745], [3.159, 6.142, 5.72], [2.283, 10.496, 5.404], [5.342, 0.869, 9.679], [0.289, 4.374, 11.453], [1.514, 2.649, 9.986], [4.289, 6.327, 10.006], [9.384, 10.019, 6.365], [2.674, 8.983, 5.918], [4.204, 9.258, 6.496], [2.622, 1.268, 6.388], [8.585, 3.684, 6.402], [8.774, 4.814, 7.582], [2.877, 6.382, 7.307], [2.522, 1.53, 9.427], [6.706, 0.15, 6.169], [2.934, 7.616, 5.036], [1.292, 8.655, 6.75], [0.332, 9.962, 12.945], [8.154, 0.487, 6.896], [1.854, 2.555, 5.81], [8.221, 8.82, 10.579], [3.193, 4.388, 8.947], [6.904, 10.75, 15.02], [5.725, 4.242, 10.32], [9.471, 7.399, 6.968], [4.324, 3.469, 12.885], [7.084, 4.106, 5.811], [6.458, 7.054, 11.57], [10.066, 0.73, 12.239], [6.649, 1.748, 10.056], [4.566, 7.274, 13.534], [10.009, 3.853, 5.555], [5.543, 4.683, 7.958], [3.26, 10.165, 12.778], [8.957, 6.381, 11.482], [7.821, 7.22, 10.668], [5.047, 4.941, 12.774], [3.426, 9.896, 11.204], [2.164, 1.002, 7.948], [2.976, 6.863, 13.663], [2.068, 5.464, 8.371], [0.585, 1.99, 12.404], [4.101, 1.912, 9.47], [5.389, 2.502, 12.11], [8.352, 6.4, 7.6], [6.032, 5.204, 6.484], [10.206, 9.215, 8.742], [9.68, 3.694, 22.053], [2.174, 10.555, 21.434], [10.264, 2.071, 20.229], [9.351, 1.848, 15.571], [7.874, 7.364, 18.411], [2.861, 5.574, 19.808], [3.616, 8.955, 21.882], [10.3, 7.216, 17.823], [5.32, 5.28, 16.104], [9.196, 9.079, 18.448], [10.258, 9.039, 23.697], [6.178, 4.117, 20.666], [2.204, 1.96, 23.359], [3.385, 1.919, 21.696], [3.744, 2.222, 18.384], [5.373, 6.109, 20.814], [5.64, 3.186, 15.915], [4.434, 3.737, 21.848], [8.991, 1.776, 21.848], [0.948, 0.439, 19.762], [9.69, 7.385, 14.832], [7.115, 5.111, 22.593], [6.21, 10.771, 20.741], [2.306, 2.098, 19.959], [10.07, 7.389, 21.812], [7.517, 8.102, 23.624], [6.242, 6.975, 22.672], [0.474, 8.963, 19.566], [10.185, 10.53, 21.557], [1.809, 3.911, 21.559], [2.285, 9.007, 23.512], [7.191, 2.291, 20.881], [2.054, 0.523, 15.106], [0.931, 7.281, 23.272], [2.028, 7.171, 21.574], [2.394, 0.626, 17.989], [6.314, 7.735, 19.674], [4.962, 3.956, 19.036], [2.197, 5.386, 23.582], [3.807, 5.255, 17.936], [9.781, 3.609, 18.196], [2.056, 8.172, 14.177], [8.849, 1.889, 17.484], [4.043, 9.354, 16.384], [9.024, 5.599, 21.814], [10.431, 5.244, 16.082], [0.88, 3.734, 19.68], [3.814, 3.556, 16.77], [1.7, 7.314, 19.468], [3.328, 5.532, 21.873], [0.816, 3.743, 23.253], [2.384, 6.703, 17.543], [8.687, 8.898, 22.219], [10.2, 1.778, 23.541], [1.021, 7.075, 16.053], [10.516, 5.606, 19.908], [8.1, 9.442, 20.075], [7.684, 10.692, 22.217], [5.935, 10.067, 16.863], [10.221, 5.569, 23.594], [10.161, 0.456, 18.218], [5.701, 8.747, 21.435], [7.912, 4.955, 19.901], [2.051, 3.759, 18.116], [4.246, 7.122, 22.934], [4.612, 0.379, 22.12], [3.257, 8.514, 19.936], [7.716, 7.238, 21.216], [9.123, 5.573, 18.314], [4.804, 1.538, 19.958], [6.571, 8.219, 16.003], [0.992, 10.628, 23.147], [9.036, 5.764, 15.031], [9.177, 4.734, 12.029], [2.403, 5.869, 14.798], [9.328, 4.587, 13.752], [5.806, 9.608, 18.892], [7.177, 2.846, 17.176], [7.942, 1.582, 14.528], [1.722, 3.43, 15.471], [1.879, 9.894, 13.786], [2.528, 6.386, 12.158], [1.11, 9.019, 16.567], [7.916, 10.433, 17.465], [6.364, 6.612, 16.594], [7.928, 5.66, 16.456], [5.009, 1.388, 16.956], [5.375, 6.723, 18.11], [2.497, 10.061, 16.607], [7.965, 3.587, 11.47], [6.954, 2.976, 14.358], [4.109, 2.999, 14.375], [7.109, 6.374, 13.964], [7.895, 8.782, 13.951]]}, "run_times": ["melt and quench of 2 cells with the learned potential PET-MAD, 64 runs (166 atoms): 2,012 to 7,295 s each on 4 vCPUs (AMD EPYC, Intel Xeon).", "r²SCAN relaxation, 128 runs (166 atoms): 103 to 1,021 s each on 16 vCPUs (AMD EPYC, Intel Xeon).", "HSE06 single point, 4 runs (166 atoms): 735 to 802 s each on 16 vCPUs (AMD EPYC, Intel Xeon)."]}